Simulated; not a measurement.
{"formula": "KTeO2F", "space_group": "P2_1/c", "property": "orbital make-up of the electronic states", "method": {"name": "r²SCAN, with Löwdin's projections of the states", "program": "our DFT code", "known_error": "In our tests on 61 crystals, our DFT code and VASP agreed within 0.05 eV on a centre and 1 point on a share nine times in ten, but another choice of orbitals often changes a share by 10 to 60% of itself, and typically moves a centre by 0.1 eV, or by 0.3 for an early metal's d and 0.7 for a metal's p."}, "notes": ["Our DFT code projects the states on free atoms' orbitals, made orthogonal by Löwdin's method, and our own script averages over energy, so counts and shares are approximate.", "A shell's centre is the mean energy of the middle 80% of its filled states, over all its element's atoms, and its marks are the means around their 10% and 90% points. Its count includes its share of the bonds, so a formally empty shell has one too.", "What a shell has below the lowest energy that is counted, as in the 2s bands of N, O and F, is left out, so its count can be short.", "Energies are from the valence-band top, and states are counted down to −12 eV, or −17 for K 3p and Te 5s. A shell may have gaps between its marks, so its centre is a mean and needn't be a level. Weight in a distant band can pull a mark far out, and the centre too.", "The shares of the highest filled and the lowest empty state are means over any states that are degenerate with them. Those within 0.3 eV can differ, since a flatter band nearby can outweigh that state.", "The rest of the states lies in shells that aren't named, such as most elements' outer s, or in no orbital, as between the atoms. Most metals' empty p shells aren't projected on, so their neighbours' counts and shares take in part of that weight.", "These states are calculated without spin–orbit coupling, which would split Te 5p.", "The remaining notes are on the crystal's structure and ground state.", "The gap in r²SCAN is typically 20 to 30% too narrow, by our tests."], "structure": {"cell": {"a": 6.195, "b": 15.024, "c": 12.97, "beta": 114.47}, "sites": [["K", "4e", 0.1599, 0.1844, 0.3687], ["K", "4e", 0.2041, 0.6833, 0.4849], ["K", "4e", 0.3375, 0.0721, 0.1003], ["Te", "4e", 0.0802, 0.0533, 0.7811], ["Te", "4e", 0.319, 0.539, 0.0915], ["Te", "4e", 0.4371, 0.1846, 0.6995], ["O", "4e", 0.1557, 0.523, 0.3997], ["O", "4e", 0.1843, 0.2454, 0.1801], ["O", "4e", 0.1815, 0.548, 0.198], ["O", "4e", 0.2728, 0.098, 0.5838], ["O", "4e", 0.3658, 0.0328, 0.3154], ["O", "4e", 0.39, 0.106, 0.821], ["F", "4e", 0.0292, 0.1494, 0.8887], ["F", "4e", 0.3397, 0.6777, 0.1124], ["F", "4e", 0.4677, 0.2429, 0.0671]], "relaxed_in": "r²SCAN", "starting_structure": "a calculated one from the Materials Project"}, "values": {"filled_shells": {"K 3p": {"electrons_per_atom": 6.0, "centre_eV": -11.15, "lower_mark_eV": -11.4, "upper_mark_eV": -11.0}, "Te 5s": {"electrons_per_atom": 1.3, "centre_eV": -7.73, "lower_mark_eV": -10.1, "upper_mark_eV": -0.6}, "Te 5p": {"electrons_per_atom": 1.9, "centre_eV": -3.79, "lower_mark_eV": -6.4, "upper_mark_eV": -0.7}, "O 2p": {"electrons_per_atom": 5.0, "centre_eV": -1.97, "lower_mark_eV": -5.7, "upper_mark_eV": -0.4}, "F 2p": {"electrons_per_atom": 5.7, "centre_eV": -3.13, "lower_mark_eV": -5.1, "upper_mark_eV": -1.7}}, "shares_within_0.3_eV_of_the_valence_band_top_percent": {"O 2p": 70, "Te 5p": 10, "Te 5s": 10, "F 2p": 7, "the rest": 3}, "shares_within_0.3_eV_of_the_conduction_band_bottom_percent": {"Te 5p": 57, "O 2p": 22, "F 2p": 2, "the rest": 18}, "shares_of_the_highest_filled_state_percent": {"O 2p": 67, "Te 5p": 11, "Te 5s": 11, "F 2p": 7, "the rest": 3}, "shares_of_the_lowest_empty_state_percent": {"Te 5p": 56, "O 2p": 22, "F 2p": 2, "the rest": 19}}, "ground_state": {"method": "r²SCAN", "program": "our DFT code", "energy_above_hull_meV_per_atom": 0, "magnetic_order": "none"}, "notes_on_the_results": {"notes": ["The highest energy at which K 3p holds most of the states is −10.95 eV, and the next band begins 0.80 eV above that."]}, "run_times": {"this_property": ["Our DFT code, r²SCAN single point with density of states (60 atoms, 36 k-points, 180-point k-mesh for the density of states): 7.4 min on 16 vCPUs (AMD EPYC)."]}}